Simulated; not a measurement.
{"conductor": "Mo (bcc)", "space_group": "Im-3m (229)", "shape": "a free-standing wire along [111]", "atoms_in_the_bare_cut's_repeat": "Mo10", "nominal_diameter_nm_at_r²SCAN's_lattice": 0.86, "series": ["The wires of Mo (bcc) along [111]", "Conductors' bare wires of about 0.8 nm in diameter"], "about": "The ballistic conductance counts the channels that are open along the current, with the atoms at rest. It's the most that this perfect periodic structure could pass, with ideal contacts, and isn't a resistivity: a real line conducts far less once it's longer than a mean free path, and roughness can scatter its surface's states most.", "method": "Plane-wave PAW DFT in VASP, in r²SCAN, PBEsol, RPBE and PBEsol+SOC, at 450 eV, with the datasets Mo_pv, about 11 Å of vacuum and no dipole correction. The structure is r²SCAN's, and in PBEsol and RPBE it's scaled evenly to that method's own bulk volume, without being relaxed again. PBEsol+SOC adds spin–orbit coupling to PBEsol's converged potential, without further self-consistency. The self-consistent run, which gives the work function, has a Gaussian smearing of 0.06 eV, and k-points that span 60 Å or more. In its fixed potential we took the bands and their slopes at 90 k-points in r²SCAN, on a mesh that is 4 times as fine near the Fermi level. Our own script then continued each level linearly across its cell of that mesh, found the chemical potential at 300 K, and averaged the number of open channels over the electrons' energies. The bulk's values are calculated likewise, along the same direction. The nominal diameter and cross-section are those of a cylinder that holds the conductor's atoms at the bulk's mean volume for an atom. The excess energy is at 0 K, over as much of the bulk crystal as its atoms make. 1 fΩ m² is 10⁻¹⁵ Ω m², and one quantum is 77.5 µS.", "structure_found_by": "Of the round cuts of about this diameter through the crystal, we took the one that breaks the fewest bonds for its girth, by a count of bonds and not by DFT. It keeps r²SCAN's bulk lattice along its axis, in the shortest repeat. PBEsol relaxed all its atoms, both as cut and from a shaken start with no symmetry. The shaken one ended no lower, to within 5 meV, so r²SCAN then relaxed the other. Longer repeats and other packings weren't searched, so it needn't be the lowest form, and a real wire might reconstruct or break up. r²SCAN's relaxation has 0.1 eV of smearing, and k-points that span 40 Å or more. With those it also tried a start with parallel moments and one with mixed signs. No moment of 0.1 μB stayed that lowers the cell by 3 meV. r²SCAN's final run at that structure had no spin and a conductance along [111] of 1.38 per fΩ m². Another start ended 6 meV lower, with a largest moment of 0.11 μB and a conductance along [111] of 1.3 per fΩ m². On k-points that span 150 Å, a new start gained 6.5 meV at best. We then relaxed it once more, from that other start, with those k-points and the final run's smearing, and with each stage taking the last one's density. It then lay 7 meV below the first of those two states. The results are all at this last structure, where the other methods start from its moments, and take a start from larger ones only if it ends over 3 meV lower. Another magnetic order may be lower still.", "tests": "Our sums gave free electrons' exact conductance within 1% in one, two and three dimensions, but they can miscount at a node or a small gap, usually upwards, unless the mesh there is very fine. Several metals' bulk conductances are within about 1% of those that a second code, our DFT code, gave by another method, and CoSi's and CuAl2's within 3%. A finer mesh moved most tested bulks' by at most about 1%. In six wires, of Cu, Ru, Mo, NiAl, CoSi and NbAs, a cutoff of 600 eV, 5 Å more vacuum or denser k-points in the self-consistent run moved r²SCAN's conductance by at most 1.3%, its excess energy by 0.2% and its work function by 0.09 eV (2%). Two other settings matter more. ", "lab_check": "The conductance hasn't been checked against measurements. The work functions missed our check, on 24 clean faces of ten elements, in films of 1.5 nm or more, against Derry, Kern and Worth's recommended values (as arXiv:1902.07811 quotes them). On average r²SCAN's were 0.28 eV (5.9%) off, PBEsol's 0.20 eV (4.2%) and RPBE's 0.41 eV (8.7%), mostly too low, where our mark was 5%. Their changes between faces were 38 to 43% off, against a mark of 35%, though about 89% had the right sign.", "doubts": ["Some of these results are doubtful; see the notes after them."], "results": {"r²SCAN": {"ballistic_conductance_along": {"[111]": {"in_quanta_of_2e2_over_h": 9.67, "per_area_of_the_cross_section_per_fOhm_m2": 1.3, "the_bulk's_per_fOhm_m2": 1.2, "over_the_bulk's": 1.08, "quanta_with_the_chemical_potential_shifted_by_eV": {"-0.2": 8.96, "-0.1": 9.27, "+0.1": 11.4, "+0.2": 13.1}, "percent_in_the_up_spin": 49, "conductivity_over_the_bulk's_if_all_states_had_one_lifetime": 0.694}}, "density_of_states_at_the_chemical_potential_per_eV_and_atom_of_the_conductor": 0.993, "the_bulk's_density_of_states": 0.543, "work_function_eV": 4.01, "excess_energy_eV_per_atom": 1.509, "excess_energy_per_nominal_surface_J_m2": 3.29, "moments_in_the_atoms'_spheres_muB": {"least": -0.01, "most": 0.11, "sum": 0.6}}, "PBEsol": {"lengths_scaled_by": 0.992, "ballistic_conductance_along": {"[111]": {"in_quanta_of_2e2_over_h": 11.2, "per_area_of_the_cross_section_per_fOhm_m2": 1.53, "the_bulk's_per_fOhm_m2": 1.29, "over_the_bulk's": 1.19, "quanta_with_the_chemical_potential_shifted_by_eV": {"-0.2": 9.08, "-0.1": 9.54, "+0.1": 11.7, "+0.2": 14.3}, "conductivity_over_the_bulk's_if_all_states_had_one_lifetime": 0.692}}, "density_of_states_at_the_chemical_potential_per_eV_and_atom_of_the_conductor": 1.51, "the_bulk's_density_of_states": 0.584, "work_function_eV": 4.14, "excess_energy_eV_per_atom": 1.545, "excess_energy_per_nominal_surface_J_m2": 3.43, "moments_in_the_atoms'_spheres_muB": "none"}, "RPBE": {"lengths_scaled_by": 1.0062, "ballistic_conductance_along": {"[111]": {"in_quanta_of_2e2_over_h": 10.5, "per_area_of_the_cross_section_per_fOhm_m2": 1.4, "the_bulk's_per_fOhm_m2": 1.22, "over_the_bulk's": 1.14, "quanta_with_the_chemical_potential_shifted_by_eV": {"-0.2": 9.01, "-0.1": 9.24, "+0.1": 11.5, "+0.2": 14.0}, "conductivity_over_the_bulk's_if_all_states_had_one_lifetime": 0.683}}, "density_of_states_at_the_chemical_potential_per_eV_and_atom_of_the_conductor": 1.46, "the_bulk's_density_of_states": 0.602, "work_function_eV": 3.88, "excess_energy_eV_per_atom": 1.325, "excess_energy_per_nominal_surface_J_m2": 2.86, "moments_in_the_atoms'_spheres_muB": "none"}, "PBEsol+SOC": {"lengths_scaled_by": 0.992, "ballistic_conductance_along": {"[111]": {"in_quanta_of_2e2_over_h": 11.1, "per_area_of_the_cross_section_per_fOhm_m2": 1.52, "the_bulk's_per_fOhm_m2": 1.28, "over_the_bulk's": 1.19, "quanta_with_the_chemical_potential_shifted_by_eV": {"-0.2": 9.05, "-0.1": 9.58, "+0.1": 11.6, "+0.2": 13.7}, "conductivity_over_the_bulk's_if_all_states_had_one_lifetime": 0.689}}, "density_of_states_at_the_chemical_potential_per_eV_and_atom_of_the_conductor": 1.48, "the_bulk's_density_of_states": 0.583}}, "agreement_on_the_conductance_per_area": {"[111]": {"range_across_methods_as_percent_of_their_mean": 16, "it_is": "above the bulk's in every method"}}, "inside_the_wire": {"about": "In r²SCAN. The shares of the conductance along [111] weigh each state by its projections on the atoms' spheres, which favour d orbitals.", "a_bond_joins_atoms_of_the_ideal_cut_within_A": 3.28, "percent_of_the_bulk's_bonds_lost": 31, "mean_change_in_a_bond's_length_percent": -2.9, "widest_distance_across_between_nuclei_A": 7.3, "percent_of_atoms_that_lost_a_bond": 80, "percent_of_the_conductance_on_those": 92}, "structure_in_r²SCAN": {"repeat_A": [[2.7315, 0.0, 0.0]], "currents'_directions": {"[111]": [1.0, 0.0, 0.0]}, "atoms_A": [["Mo", -0.01, 5.324, 6.974], ["Mo", 0.921, 4.026, 9.221], ["Mo", 1.821, 6.542, 9.175], ["Mo", 1.821, 2.808, 7.02], ["Mo", 0.96, 7.725, 6.998], ["Mo", 0.96, 4.102, 4.907], ["Mo", 1.7, 6.51, 4.919], ["Mo", -0.05, 5.248, 11.288], ["Mo", -0.05, 1.625, 9.196], ["Mo", 1.943, 2.84, 11.275]], "their_moments_muB": [-0.01, -0.01, 0.11, 0.11, 0.06, 0.06, 0.08, 0.06, 0.06, 0.08]}, "notes_on_the_results": {"doubts": ["It has moments in r²SCAN, unlike the bulk in these runs. r²SCAN tends to overestimate a metal's moments, so they may be too large or spurious.", "The methods differ by over half on the largest moment, which is part of their spread.", "In r²SCAN two starts ended in different states of the spins, and this is the lowest that we found."]}, "run_times": ["r²SCAN relaxation of a bulk crystal, in VASP, 2 runs (1 atoms): 13 to 24 s each on 16 vCPUs (AMD EPYC).", "r²SCAN bands of a bulk crystal, in VASP (1 atoms): 185 s on 16 vCPUs (AMD EPYC).", "PBEsol relaxation of a bulk crystal, in VASP, 2 runs (1 atoms): 6 to 12 s each on 16 vCPUs (AMD EPYC).", "PBEsol bands of a bulk crystal, in VASP (1 atoms): 104 s on 16 vCPUs (AMD EPYC).", "RPBE relaxation of a bulk crystal, in VASP, 2 runs (1 atoms): 9 to 10 s each on 16 vCPUs (AMD EPYC).", "RPBE bands of a bulk crystal, in VASP (1 atoms): 79 s on 16 vCPUs (AMD EPYC).", "PBEsol bands with spin–orbit coupling of a bulk crystal, in VASP (1 atoms): 336 s on 16 vCPUs (AMD EPYC).", "PBEsol relaxation of a wire, in VASP, 2 runs (10 atoms): 125 to 160 s each on 16 vCPUs (AMD EPYC).", "r²SCAN relaxation of a wire, in VASP (10 atoms): 265 s on 16 vCPUs (AMD EPYC).", "r²SCAN single point of a wire, in VASP, 7 runs (10 atoms): 215 to 2,747 s each on 16 vCPUs (AMD EPYC).", "r²SCAN bands of a wire, in VASP, 2 runs (10 atoms): 3,076 to 3,568 s each on 16 vCPUs (AMD EPYC, Intel Xeon).", "r²SCAN single point of a bulk crystal, in VASP (1 atoms): 33 s on 16 vCPUs (AMD EPYC).", "PBEsol bands of a wire, in VASP, 2 runs (10 atoms): 445 to 1,457 s each on 16 vCPUs (AMD EPYC, Intel Xeon).", "PBEsol single point of a bulk crystal, in VASP (1 atoms): 22 s on 16 vCPUs (Intel Xeon).", "RPBE bands of a wire, in VASP, 2 runs (10 atoms): 790 to 1,165 s each on 16 vCPUs (AMD EPYC).", "RPBE single point of a bulk crystal, in VASP (1 atoms): 19 s on 16 vCPUs (AMD EPYC).", "PBEsol bands with spin–orbit coupling of a wire, in VASP, 2 runs (10 atoms): 1,878 to 2,389 s each on 16 vCPUs (Intel Xeon).", "r²SCAN relaxation and then bands of a wire, in VASP (10 atoms): 9,029 s on 16 vCPUs (AMD EPYC).", "PBEsol single point of a wire, in VASP (10 atoms): 182 s on 16 vCPUs (AMD EPYC).", "RPBE single point of a wire, in VASP (10 atoms): 275 s on 16 vCPUs (AMD EPYC)."]}